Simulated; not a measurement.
{"series": "Wet etching by HF, with 3 further water molecules: [M(OH)₃–NH₂]⁻", "what_changes": "the element M", "about": "These values are gathered from the members' own records, and the series may have further members that aren't given here. A pair of members is compared in the methods that have both. The methods disagree on it if two put it in opposite orders, each by more than any stated margin, and it's otherwise too close to tell if one is within that margin. Signs are counted likewise. A percentage is null where the mean size is within the margin. Agreement between methods doesn't show that they're right.", "quantities": [{"quantity": "the free-energy barrier at 25 °C, in kJ/mol, as the largest rise from the separate reactants, their complex or an intermediate", "methods_and_checks": ["Each cluster is a free molecule, whose name gives the bond that breaks after a dash, or as atoms 1 and 2 of its SMILES, and one step's rate isn't a film's etch rate. The functionals' values are def2-TZVPD single points by PySCF 2.15.1, in SMD water unless another continuum is named, on B3LYP-D4's structures, which a learned potential proposed, and with B3LYP-D4's vibrations. Any CCSD(T) is Psi4 1.11's DLPNO, with MP2's correction to the basis limit and ωB97M-V's solvation. The separate reactants are the cluster alone, and the etchant with its waters, each at 1 mol/L but for water, which is pure. Every method's barrier is along the path whose top is the lowest found by ωB97M-V, though it may start from a minimum beside that path, and every method's highest free energy is on that same path, which needn't be the lowest by the other methods. These calculations missed their check against measurements. ωB97M-V's barriers are 13 kJ/mol (17%) off on average for molecules in water, and order 49 of 53 clearly different pairs rightly, but its differences are about as far off as the measured ones are large. Against films' etch rates it's 27 kJ/mol (30%) off for Si, Ge and their compounds, and 44 (54%) too low for metals' oxides. It orders only 24 of 35 clear pairs of films rightly, and wrongly makes nitride faster than silica in dilute HF, and Ge slower than Si in H₂O₂.", "A metal starts with at most four neighbours here, fewer than it has in many solids, and so may react far more easily than its film. Its levels include its uptake of water, which is taken to be fast, so they aren't like for like with a nonmetal's. It can take up only the case's own few waters, which it shares with any second metal, so it may still have too few."], "members": [{"member": "[Al(OH)₃–NH₂]⁻", "note": "Binding first.", "ωB97M-V": 13.0, "PBE0-D3(BJ)": 12.7, "r²SCAN-D4": 14.4, "LC-ωPBE-D3(BJ)": 16.2, "CCSD(T)": 15.8, "ωB97M-V in C-PCM": 16.3}, {"member": "[Ga(OH)₃–NH₂]⁻", "note": "Binding first.", "ωB97M-V": 18.2, "PBE0-D3(BJ)": 16.3, "r²SCAN-D4": 22.2, "LC-ωPBE-D3(BJ)": 18.3, "ωB97M-V in C-PCM": 11.4}, {"member": "[In(OH)₃–NH₂]⁻", "note": "Binding first.", "ωB97M-V": 39.6, "PBE0-D3(BJ)": 35.5, "r²SCAN-D4": 41.8, "LC-ωPBE-D3(BJ)": 39.8, "CCSD(T)": 36.1, "ωB97M-V in C-PCM": 37.0}], "agreement": {"margin": 4.0, "all methods": {"on_each_member's_sign": {"agree": 3, "disagree": 0}, "on_each_pair's_order": {"agree": 2, "disagree": 1}}, "PBE0-D3(BJ) against ωB97M-V": {"on_each_member's_sign": {"agree": 3, "disagree": 0}, "on_each_pair's_order": {"agree": 2, "disagree": 0, "too_close_to_tell": 1}, "mean_difference": -2.1, "mean_absolute_difference_as_percent_of_the_mean_size": 8.9, "mean_absolute_difference_in_changes_between_members_as_percent_of_their_mean_size": 14.3}, "r²SCAN-D4 against ωB97M-V": {"on_each_member's_sign": {"agree": 3, "disagree": 0}, "on_each_pair's_order": {"agree": 3, "disagree": 0}, "mean_difference": 2.53, "mean_absolute_difference_as_percent_of_the_mean_size": 10.7, "mean_absolute_difference_in_changes_between_members_as_percent_of_their_mean_size": 9.8}, "LC-ωPBE-D3(BJ) against ωB97M-V": {"on_each_member's_sign": {"agree": 3, "disagree": 0}, "on_each_pair's_order": {"agree": 2, "disagree": 0, "too_close_to_tell": 1}, "mean_difference": 1.17, "mean_absolute_difference_as_percent_of_the_mean_size": 4.9, "mean_absolute_difference_in_changes_between_members_as_percent_of_their_mean_size": 11.7}, "ωB97M-V in C-PCM against ωB97M-V": {"on_each_member's_sign": {"agree": 3, "disagree": 0}, "on_each_pair's_order": {"agree": 2, "disagree": 1}, "mean_difference": -2.03, "mean_absolute_difference_as_percent_of_the_mean_size": 17.9, "mean_absolute_difference_in_changes_between_members_as_percent_of_their_mean_size": 38.0}, "CCSD(T) against ωB97M-V": {"on_each_member's_sign": {"agree": 2, "disagree": 0}, "on_each_pair's_order": {"agree": 1, "disagree": 0}, "mean_difference": -0.35, "mean_absolute_difference_as_percent_of_the_mean_size": 12.0, "mean_absolute_difference_in_changes_between_members_as_percent_of_their_mean_size": 23.7}}}, {"quantity": "the path's highest free energy above the separate reactants at 25 °C, in kJ/mol", "methods_and_checks": ["Each cluster is a free molecule, whose name gives the bond that breaks after a dash, or as atoms 1 and 2 of its SMILES, and one step's rate isn't a film's etch rate. The functionals' values are def2-TZVPD single points by PySCF 2.15.1, in SMD water unless another continuum is named, on B3LYP-D4's structures, which a learned potential proposed, and with B3LYP-D4's vibrations. Any CCSD(T) is Psi4 1.11's DLPNO, with MP2's correction to the basis limit and ωB97M-V's solvation. The separate reactants are the cluster alone, and the etchant with its waters, each at 1 mol/L but for water, which is pure. Every method's barrier is along the path whose top is the lowest found by ωB97M-V, though it may start from a minimum beside that path, and every method's highest free energy is on that same path, which needn't be the lowest by the other methods. These calculations missed their check against measurements. ωB97M-V's barriers are 13 kJ/mol (17%) off on average for molecules in water, and order 49 of 53 clearly different pairs rightly, but its differences are about as far off as the measured ones are large. Against films' etch rates it's 27 kJ/mol (30%) off for Si, Ge and their compounds, and 44 (54%) too low for metals' oxides. It orders only 24 of 35 clear pairs of films rightly, and wrongly makes nitride faster than silica in dilute HF, and Ge slower than Si in H₂O₂.", "A metal starts with at most four neighbours here, fewer than it has in many solids, and so may react far more easily than its film. Its levels include its uptake of water, which is taken to be fast, so they aren't like for like with a nonmetal's. It can take up only the case's own few waters, which it shares with any second metal, so it may still have too few."], "members": [{"member": "[Al(OH)₃–NH₂]⁻", "ωB97M-V": -59.6, "PBE0-D3(BJ)": -58.8, "r²SCAN-D4": -66.9, "LC-ωPBE-D3(BJ)": -60.7, "CCSD(T)": -54.4, "ωB97M-V in C-PCM": -55.8}, {"member": "[Ga(OH)₃–NH₂]⁻", "ωB97M-V": -49.6, "PBE0-D3(BJ)": -48.2, "r²SCAN-D4": -58.9, "LC-ωPBE-D3(BJ)": -48.9, "ωB97M-V in C-PCM": -49.2}, {"member": "[In(OH)₃–NH₂]⁻", "ωB97M-V": -60.6, "PBE0-D3(BJ)": -58.5, "r²SCAN-D4": -67.3, "LC-ωPBE-D3(BJ)": -61.0, "CCSD(T)": -57.7, "ωB97M-V in C-PCM": -66.2}], "agreement": {"margin": 4.0, "all methods": {"on_each_member's_sign": {"agree": 3, "disagree": 0}, "on_each_pair's_order": {"agree": 2, "disagree": 0, "too_close_to_tell": 1}}, "PBE0-D3(BJ) against ωB97M-V": {"on_each_member's_sign": {"agree": 3, "disagree": 0}, "on_each_pair's_order": {"agree": 2, "disagree": 0, "too_close_to_tell": 1}, "mean_difference": 1.43, "mean_absolute_difference_as_percent_of_the_mean_size": 2.5, "mean_absolute_difference_in_changes_between_members_as_percent_of_their_mean_size": 11.8}, "r²SCAN-D4 against ωB97M-V": {"on_each_member's_sign": {"agree": 3, "disagree": 0}, "on_each_pair's_order": {"agree": 2, "disagree": 0, "too_close_to_tell": 1}, "mean_difference": -7.77, "mean_absolute_difference_as_percent_of_the_mean_size": 13.7, "mean_absolute_difference_in_changes_between_members_as_percent_of_their_mean_size": 23.6}, "LC-ωPBE-D3(BJ) against ωB97M-V": {"on_each_member's_sign": {"agree": 3, "disagree": 0}, "on_each_pair's_order": {"agree": 2, "disagree": 0, "too_close_to_tell": 1}, "mean_difference": -0.267, "mean_absolute_difference_as_percent_of_the_mean_size": 1.3, "mean_absolute_difference_in_changes_between_members_as_percent_of_their_mean_size": 16.4}, "ωB97M-V in C-PCM against ωB97M-V": {"on_each_member's_sign": {"agree": 3, "disagree": 0}, "on_each_pair's_order": {"agree": 2, "disagree": 0, "too_close_to_tell": 1}, "mean_difference": -0.467, "mean_absolute_difference_as_percent_of_the_mean_size": 5.8, "mean_absolute_difference_in_changes_between_members_as_percent_of_their_mean_size": 85.5}, "CCSD(T) against ωB97M-V": {"on_each_member's_sign": {"agree": 2, "disagree": 0}, "on_each_pair's_order": {"agree": 0, "disagree": 0, "too_close_to_tell": 1}, "mean_difference": 4.05, "mean_absolute_difference_as_percent_of_the_mean_size": 6.7, "mean_absolute_difference_in_changes_between_members_as_percent_of_their_mean_size": null}}}, {"quantity": "the free energy of the whole reaction with the neutral reagent, between separate molecules with no explicit water at 25 °C, in kJ/mol", "methods_and_checks": ["Each cluster is a free molecule, whose name gives the bond that breaks after a dash, or as atoms 1 and 2 of its SMILES, and one step's rate isn't a film's etch rate. The functionals' values are def2-TZVPD single points by PySCF 2.15.1, in SMD water unless another continuum is named, on B3LYP-D4's structures, which a learned potential proposed, and with B3LYP-D4's vibrations. Any CCSD(T) is Psi4 1.11's DLPNO, with MP2's correction to the basis limit and ωB97M-V's solvation. The separate reactants are the cluster alone, and the etchant with its waters, each at 1 mol/L but for water, which is pure.", "Against eight measured equilibria, ωB97M-V's net reactions are 28 kJ/mol (109%) too favourable for the four in which HF replaces a borate's OH, and 6 (47%) off on average for the rest.", "Against the NBS tables (Wagman et al., J. Phys. Chem. Ref. Data 11, Suppl. 2, 1982), ωB97M-V in SMD hydrates a lone HF 14 kJ/mol (43%) too weakly, and a water 4 kJ/mol (16%) too strongly, which by itself makes the side with HF too high."], "members": [{"member": "[Al(OH)₃–NH₂]⁻", "ωB97M-V": -139.9, "PBE0-D3(BJ)": -138.0, "r²SCAN-D4": -143.6, "LC-ωPBE-D3(BJ)": -140.1, "CCSD(T)": -140.2, "ωB97M-V in C-PCM": -143.7}, {"member": "[Ga(OH)₃–NH₂]⁻", "ωB97M-V": -102.2, "PBE0-D3(BJ)": -100.5, "r²SCAN-D4": -105.8, "LC-ωPBE-D3(BJ)": -103.4, "CCSD(T)": -97.7, "ωB97M-V in C-PCM": -107.1}, {"member": "[In(OH)₃–NH₂]⁻", "ωB97M-V": -96.4, "PBE0-D3(BJ)": -94.2, "r²SCAN-D4": -100.1, "LC-ωPBE-D3(BJ)": -100.5, "CCSD(T)": -92.7, "ωB97M-V in C-PCM": -98.5}], "agreement": {"margin": 4.0, "all methods": {"on_each_member's_sign": {"agree": 3, "disagree": 0}, "on_each_pair's_order": {"agree": 2, "disagree": 0, "too_close_to_tell": 1}}, "PBE0-D3(BJ) against ωB97M-V": {"on_each_member's_sign": {"agree": 3, "disagree": 0}, "on_each_pair's_order": {"agree": 3, "disagree": 0}, "mean_difference": 1.93, "mean_absolute_difference_as_percent_of_the_mean_size": 1.7, "mean_absolute_difference_in_changes_between_members_as_percent_of_their_mean_size": 1.1}, "r²SCAN-D4 against ωB97M-V": {"on_each_member's_sign": {"agree": 3, "disagree": 0}, "on_each_pair's_order": {"agree": 3, "disagree": 0}, "mean_difference": -3.67, "mean_absolute_difference_as_percent_of_the_mean_size": 3.2, "mean_absolute_difference_in_changes_between_members_as_percent_of_their_mean_size": 0.2}, "LC-ωPBE-D3(BJ) against ωB97M-V": {"on_each_member's_sign": {"agree": 3, "disagree": 0}, "on_each_pair's_order": {"agree": 2, "disagree": 0, "too_close_to_tell": 1}, "mean_difference": -1.83, "mean_absolute_difference_as_percent_of_the_mean_size": 1.6, "mean_absolute_difference_in_changes_between_members_as_percent_of_their_mean_size": 9.0}, "CCSD(T) against ωB97M-V": {"on_each_member's_sign": {"agree": 3, "disagree": 0}, "on_each_pair's_order": {"agree": 3, "disagree": 0}, "mean_difference": 2.63, "mean_absolute_difference_as_percent_of_the_mean_size": 2.5, "mean_absolute_difference_in_changes_between_members_as_percent_of_their_mean_size": 11.0}, "ωB97M-V in C-PCM against ωB97M-V": {"on_each_member's_sign": {"agree": 3, "disagree": 0}, "on_each_pair's_order": {"agree": 3, "disagree": 0}, "mean_difference": -3.6, "mean_absolute_difference_as_percent_of_the_mean_size": 3.2, "mean_absolute_difference_in_changes_between_members_as_percent_of_their_mean_size": 6.4}}}]}